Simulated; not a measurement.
{"material": "amorphous SiO₂/largely crystalline HfO₂ with an oxide layer of Li, at 3.6×10¹⁴ cations/cm²", "family": "thinner and thicker dipole layers between amorphous silica and largely crystalline hafnia", "design": {"dopant": "Li", "codopant": null, "share": 50, "cations": 4}, "added_cations_1e14_per_cm2": {"Li": 3.63}, "method": "Learned potentials made this structure. NEP89 quenched the two films, and PET-MAD relaxed them, and then, with every mass set to 25 u, melted the middle of the stack at 5000 K, held it at 3200 K for 4.5 ps, cooled it to 1400 K in 9 ps and then to 100 K, and relaxed it. r²SCAN at 500 eV (PAW, Γ point, dipole correction) then relaxed it for up to 12 steps, towards 0.12 eV/Å. Atoms tagged 0 stayed where the potentials put them, and those tagged 2 moved as one body. The undoped stacks' and crystalline oxides' values were calculated beforehand in the DFT code, with the same PAW files. A threshold shift is the vacuum step of a blank, which is the same stack with a layer of HfO₂, less this stack's. The blank's layer has as many cations as this one. What HSE06 adds to the blank is taken from a blank with eight. No cell was tested for whether bonds still join the silica to the hafnia.", "check_against_measurements": "At this dose the method failed its check. With La, Al and Y, mean shifts from the blank were 0.165 V off, where predicting no shift gives 0.166, though the three came out in the measured order. From the stack with no layer, which wasn't the check's zero, they were 0.05 V off. The measured values were interpolated or scaled from other doses, and the other elements and quantities are unchecked at this one. No measured shift was compared for Li.", "limits": "There is no silicon channel, gate metal or fixed charge, and the layer was put at the interface by hand. The potentials have no explicit long-range electrostatics. PET-MAD's energies favour large dipoles more than r²SCAN's do, so it probably exaggerates differences between layers. The slab's free faces can set its gap. The melt's height is fixed by an assumed volume for each oxide, which the added thickness mostly repeats.", "note": "This is one small glass. Its step scatters from glass to glass by 0.6 to 1.2 V, depending on the layer, so only the mean of many is a prediction. A state's shares are as the DFT code divides it among the atoms, and another division would give other shares.", "zero_of_the_shifts": "The blank only adds HfO₂ to HfO₂, which should shift nothing, yet its vacuum step lies 0.21 ± 0.05 V from that of the stack with no layer, for an unknown cause. So the zero of these shifts is unsure by about that much, and those from the blank were mostly more negative than the measured ones.", "threshold_shift_of_all_cells_V": {"mean": -0.721, "standard_error": 0.085, "cells": 127, "mean_from_the_stack_with_no_layer": -0.509}, "r2SCAN": {"vacuum_step_hafnia_less_silica_eV": -1.132, "slab_gap_eV": 3.28, "highest_filled_state_shares": {"O": 0.92, "Si": 0.05, "Hf": 0.0, "Li": 0.02}, "lowest_empty_state_shares": {"O": 0.43, "Si": 0.01, "Hf": 0.53, "Li": 0.03}, "threshold_shift_V": -0.506, "largest_force_left_eV_per_angstrom": 0.12, "dopants": {"Li": {"effective_coordination_number": 2.62, "oxygen_bond_angstrom": 1.861, "share_of_its_oxygens_on_Si": 0.3, "share_of_its_oxygens_on_Hf": 0.7}}, "Si_O_Si_bridges": 41, "oxygens_on_one_Si": 13, "O_O_bonds": 0}, "HSE06_on_that_structure": {"vacuum_step_hafnia_less_silica_eV": -1.197, "slab_gap_eV": 4.418}, "structure_from_the_learned_potentials": {"cell_angstrom": [10.5, 10.5, 27.0], "elements": "O O Si O Si O Si O O O O Si O Si O O Si O O O O O O Si O O O O Si O O O Si Si Si O O Si O O Si O Si O O Si Si O O Si O Si Si O Si Si O O O O O O O O O O O Si O O Si Si O O Hf Hf O O O Hf Hf O O O O Hf Hf O Hf O Hf Hf O O O O O O O Hf Hf O O O O O O O O O Hf Hf O O O Hf Hf O O Hf O Hf O O O O Hf O Hf Hf O Hf Hf O O O O O Hf O Hf O O O Li O Li Li O Li", "tags": "000011001110110101010000001100001000010110110011101011110100011001001010111221221112122122212111212211112111122112121222212221112221122212121221111111", "positions_angstrom": [[2.664, 7.051, 7.507], [5.564, 3.476, 7.979], [6.219, 0.589, 7.009], [2.446, 10.055, 8.919], [4.416, 3.863, 11.849], [2.568, 0.426, 14.834], [6.163, 3.412, 6.478], [1.375, 8.033, 5.474], [5.857, 0.604, 10.476], [6.884, 6.539, 10.272], [10.371, 7.295, 12.372], [8.824, 4.387, 7.296], [5.452, 5.098, 12.079], [2.436, 9.871, 13.631], [7.292, 1.156, 8.121], [1.0, 5.76, 10.505], [5.41, 6.345, 5.985], [3.944, 7.102, 9.826], [6.736, 7.254, 5.675], [8.427, 1.486, 10.447], [0.376, 8.959, 7.726], [8.032, 5.595, 7.976], [9.531, 3.603, 8.536], [0.558, 3.048, 8.558], [3.46, 4.846, 8.557], [6.916, 9.828, 6.274], [4.59, 2.667, 12.876], [9.041, 9.936, 12.056], [0.179, 8.973, 6.128], [4.008, 6.889, 5.291], [3.392, 2.081, 8.579], [5.607, 4.732, 5.661], [1.355, 4.361, 11.203], [7.649, 8.38, 6.466], [3.836, 6.4, 8.434], [9.908, 4.815, 6.156], [5.872, 1.86, 6.012], [9.635, 0.676, 11.212], [5.21, 6.528, 7.583], [1.107, 8.317, 10.221], [10.168, 2.983, 13.325], [7.77, 8.082, 8.076], [6.484, 6.324, 11.857], [9.345, 7.07, 9.853], [9.162, 8.438, 5.829], [3.307, 0.58, 7.956], [7.944, 6.801, 9.075], [0.04, 0.141, 9.966], [8.704, 3.577, 13.725], [0.934, 4.253, 6.05], [2.829, 4.344, 11.821], [4.21, 3.451, 8.842], [7.09, 1.081, 9.713], [0.568, 2.843, 14.65], [0.916, 9.534, 9.152], [4.797, 8.098, 13.686], [0.987, 2.714, 5.428], [4.736, 3.325, 10.352], [1.383, 4.032, 7.58], [1.86, 5.415, 5.417], [4.829, 0.07, 7.705], [1.101, 3.169, 10.093], [10.204, 1.76, 12.277], [2.594, 0.757, 6.501], [7.766, 3.491, 6.497], [8.721, 5.225, 15.615], [0.278, 0.039, 5.621], [2.464, 6.873, 5.887], [5.745, 7.651, 12.461], [0.528, 1.597, 7.81], [0.164, 7.103, 10.756], [1.073, 1.298, 6.28], [3.441, 8.516, 16.615], [4.828, 3.233, 18.108], [7.337, 3.494, 15.359], [2.478, 8.633, 21.289], [1.007, 8.636, 19.895], [0.89, 5.683, 14.996], [8.978, 8.644, 19.688], [2.48, 1.631, 21.288], [9.348, 8.343, 16.939], [7.562, 9.4, 16.863], [9.361, 7.755, 14.86], [1.332, 10.384, 21.709], [8.63, 2.697, 16.806], [2.479, 5.129, 21.286], [10.395, 3.382, 20.173], [5.433, 4.166, 15.359], [7.732, 5.134, 21.273], [3.777, 6.882, 21.658], [5.142, 6.883, 20.183], [1.244, 10.145, 16.248], [3.776, 10.382, 21.664], [7.056, 1.512, 15.201], [2.964, 5.406, 16.624], [1.278, 10.098, 12.541], [8.978, 1.633, 19.691], [0.276, 3.878, 17.708], [1.01, 5.132, 19.89], [5.14, 10.383, 20.185], [8.932, 4.792, 17.588], [3.863, 9.354, 13.026], [1.558, 8.688, 14.459], [2.948, 2.693, 16.254], [3.724, 8.637, 19.703], [5.379, 6.905, 17.837], [9.586, 6.7, 17.935], [2.21, 0.293, 17.798], [3.74, 6.986, 14.199], [6.254, 8.634, 19.889], [5.143, 3.382, 20.182], [8.444, 0.748, 16.382], [6.99, 4.581, 17.299], [6.256, 1.631, 19.896], [0.244, 4.296, 12.451], [10.397, 6.883, 20.171], [2.356, 7.069, 15.625], [9.029, 6.886, 21.641], [6.586, 10.381, 21.707], [7.731, 8.634, 21.274], [8.982, 5.135, 19.688], [4.983, 4.953, 17.141], [1.332, 3.383, 21.709], [9.027, 10.386, 21.651], [3.728, 1.63, 19.702], [10.016, 10.259, 17.601], [10.164, 9.111, 13.448], [9.882, 10.432, 15.095], [7.734, 1.632, 21.279], [10.394, 10.386, 20.176], [3.776, 3.379, 21.658], [5.425, 8.715, 16.929], [3.757, 1.523, 17.66], [6.256, 5.134, 19.888], [6.587, 3.387, 21.704], [1.334, 6.88, 21.704], [5.078, 0.007, 17.883], [9.027, 3.385, 21.644], [9.455, 5.876, 13.881], [3.728, 5.129, 19.702], [1.431, 3.981, 16.106], [1.01, 1.634, 19.894], [6.588, 6.885, 21.702], [5.649, 8.619, 14.959], [4.2, 2.846, 14.64], [7.84, 6.09, 12.744], [5.075, 1.073, 12.08], [3.222, 8.479, 10.562], [0.93, 8.242, 16.833], [2.477, 8.791, 18.309]]}, "structure_after_r2SCAN": {"cell_angstrom": [10.5, 10.5, 27.0], "elements": "O O Si O Si O Si O O O O Si O Si O O Si O O O O O O Si O O O O Si O O O Si Si Si O O Si O O Si O Si O O Si Si O O Si O Si Si O Si Si O O O O O O O O O O O Si O O Si Si O O Hf Hf O O O Hf Hf O O O O Hf Hf O Hf O Hf Hf O O O O O O O Hf Hf O O O O O O O O O Hf Hf O O O Hf Hf O O Hf O Hf O O O O Hf O Hf Hf O Hf Hf O O O O O Hf O Hf O O O Li O Li Li O Li", "tags": "000011001110110101010000001100001000010110110011101011110100011001001010111221221112122122212111212211112111122112121222212221112221122212121221111111", "positions_angstrom": [[2.664, 7.051, 7.507], [5.564, 3.476, 7.979], [6.219, 0.589, 7.009], [2.446, 10.055, 8.919], [4.475, 3.772, 11.83], [2.686, 0.253, 14.699], [6.163, 3.412, 6.478], [1.375, 8.033, 5.474], [5.832, 0.495, 10.43], [6.936, 6.447, 10.215], [10.45, 7.179, 12.264], [8.824, 4.387, 7.296], [5.514, 5.0, 12.069], [2.508, 9.739, 13.465], [7.292, 1.156, 8.121], [1.108, 5.679, 10.432], [5.41, 6.345, 5.985], [3.952, 7.108, 9.82], [6.736, 7.254, 5.675], [8.392, 1.411, 10.465], [0.376, 8.959, 7.726], [8.032, 5.595, 7.976], [9.531, 3.603, 8.536], [0.558, 3.048, 8.558], [3.46, 4.846, 8.557], [6.916, 9.828, 6.274], [4.664, 2.516, 12.778], [9.053, 9.828, 11.996], [0.179, 8.973, 6.128], [4.008, 6.889, 5.291], [3.392, 2.081, 8.579], [5.607, 4.732, 5.661], [1.427, 4.29, 11.163], [7.649, 8.38, 6.466], [3.836, 6.4, 8.434], [9.908, 4.815, 6.156], [5.872, 1.86, 6.012], [9.623, 0.57, 11.145], [5.21, 6.528, 7.583], [1.171, 8.252, 10.16], [10.224, 2.83, 13.178], [7.77, 8.082, 8.076], [6.561, 6.203, 11.787], [9.421, 7.003, 9.777], [9.162, 8.438, 5.829], [3.307, 0.58, 7.956], [7.987, 6.792, 9.051], [-0.01, 0.052, 9.887], [8.728, 3.293, 13.55], [0.934, 4.253, 6.05], [2.876, 4.237, 11.842], [4.21, 3.451, 8.842], [7.068, 1.019, 9.706], [0.677, 2.673, 14.456], [0.938, 9.486, 9.135], [4.858, 7.989, 13.477], [0.987, 2.714, 5.428], [4.78, 3.3, 10.322], [1.383, 4.032, 7.58], [1.86, 5.415, 5.417], [4.829, 0.07, 7.705], [1.156, 3.105, 10.064], [10.322, 1.636, 12.121], [2.594, 0.757, 6.501], [7.766, 3.491, 6.497], [8.769, 5.0, 15.409], [0.278, 0.039, 5.621], [2.464, 6.873, 5.887], [5.858, 7.576, 12.297], [0.528, 1.597, 7.81], [0.254, 7.013, 10.658], [1.073, 1.298, 6.28], [3.631, 8.124, 16.429], [5.029, 2.823, 17.81], [7.377, 3.216, 15.148], [2.662, 8.242, 20.971], [1.191, 8.245, 19.577], [0.971, 5.478, 14.824], [9.162, 8.253, 19.37], [2.664, 1.24, 20.97], [9.499, 8.042, 16.876], [7.71, 9.055, 16.686], [9.484, 7.584, 14.743], [1.516, 9.993, 21.392], [8.785, 2.417, 16.53], [2.663, 4.738, 20.968], [10.579, 2.991, 19.855], [5.492, 3.944, 15.128], [7.916, 4.743, 20.955], [3.961, 6.491, 21.341], [5.326, 6.492, 19.865], [1.291, 9.948, 16.065], [3.959, 9.991, 21.346], [7.043, 1.229, 15.119], [3.091, 5.178, 16.376], [1.331, 9.976, 12.404], [9.162, 1.242, 19.373], [0.407, 3.509, 17.467], [1.194, 4.741, 19.572], [5.323, 9.992, 19.868], [9.055, 4.431, 17.316], [3.937, 9.259, 12.826], [1.65, 8.552, 14.299], [3.055, 2.463, 16.083], [3.908, 8.246, 19.385], [5.57, 6.527, 17.592], [9.858, 6.312, 17.68], [2.388, -0.06, 17.569], [3.783, 6.865, 13.909], [6.438, 8.243, 19.572], [5.327, 2.991, 19.865], [8.491, 0.471, 16.234], [7.095, 4.205, 17.05], [6.44, 1.24, 19.578], [0.262, 4.196, 12.353], [10.581, 6.492, 19.854], [2.464, 6.849, 15.391], [9.213, 6.495, 21.323], [6.77, 9.99, 21.39], [7.915, 8.244, 20.957], [9.166, 4.744, 19.37], [5.067, 4.617, 16.942], [1.516, 2.992, 21.392], [9.211, 9.995, 21.333], [3.912, 1.239, 19.384], [10.143, 9.993, 17.451], [10.226, 8.974, 13.326], [9.943, 10.313, 14.929], [7.917, 1.241, 20.961], [10.578, 9.995, 19.858], [3.96, 2.988, 21.341], [5.595, 8.364, 16.716], [3.928, 1.16, 17.349], [6.44, 4.743, 19.571], [6.771, 2.996, 21.386], [1.518, 6.49, 21.386], [5.256, -0.348, 17.613], [9.21, 2.994, 21.326], [9.554, 5.753, 13.764], [3.912, 4.738, 19.384], [1.568, 3.759, 15.905], [1.194, 1.243, 19.576], [6.772, 6.494, 21.384], [5.727, 8.474, 14.749], [4.225, 2.625, 14.505], [7.918, 5.941, 12.648], [5.156, 0.88, 12.101], [3.335, 8.567, 10.488], [1.064, 8.032, 16.624], [2.626, 8.468, 18.023]]}, "run_times": ["melt and quench of 2 cells with the learned potential PET-MAD, 64 runs (150 atoms): 2,123 to 4,184 s each on 4 vCPUs (AMD EPYC, Intel Xeon).", "r²SCAN relaxation, 127 runs (150 atoms): 63 to 584 s each on 16 vCPUs (AMD EPYC, Intel Xeon).", "HSE06 single point, 4 runs (150 atoms): 293 to 664 s each on 16 vCPUs (AMD EPYC)."]}